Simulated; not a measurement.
{"formula": "YB6", "space_group": "Pm-3m", "property": "the thermal expansion, the Grüneisen parameter, and the volume and bulk modulus when warm", "method": {"name": "quasi-harmonic phonons, starting from the crystal as relaxed in r²SCAN", "program": "The DFT code; the learned potential PET-OMAD; the learned potential PET-MAD; the learned potential PET-OMat", "settings": {"functional": "PBEsol", "axes": false}, "run_in": "PBEsol", "in_general": "Phonons at a few wavevectors are calculated with the crystal pulled and pushed, after relaxing it in the chosen functional. Grüneisen's relation gives the expansion, at the volume of 0 K. Further anharmonicity and magnetic disorder are left out. For 50 simple crystals at 300 K, PBEsol and r²SCAN were typically 5–10% off measurement, and one time in ten a quarter off (Adachi, 2009; Corruccini and Gniewek, 1961; others). The DFT code gives the forces and stresses. Our own scripts take the compliance and the phonons by finite differences, and sum over the modes. Learned potentials, on structures that they relaxed, usually guide the choice of wavevectors and swelling."}, "values": {"mean_linear_thermal_expansion_at_300_K_by_PBEsol_in_10⁻⁶/K": null, "mean_linear_thermal_expansion_from_300_to_1000_K_by_PBEsol_in_10⁻⁶/K": null, "mean_Grüneisen_parameter_at_300_K_by_PBEsol": null, "thermal_pressure_coefficient_at_300_K_by_PBEsol_in_MPa/K": null, "Reuss_bulk_modulus_at_300_K_by_PBEsol_in_GPa": null, "heat_capacity_at_constant_pressure_at_300_K_by_PBEsol_in_J/(K·mol_of_atoms)": null, "volume_at_300_K_with_vibrations_by_PBEsol_in_Å³_per_atom": null, "mean_linear_thermal_expansion_at_300_K_in_the_full_quasi-harmonic_approximation_by_PBEsol_in_10⁻⁶/K": null, "share_of_the_positive_part_of_the_expansion_at_300_K_that_modes_with_a_negative_Grüneisen_parameter_cancel_by_PBEsol_in_%": null}, "structure": {"cell": {"a": 4.089}, "sites": [["Y", "1a", 0, 0, 0], ["B", "6f", 0.1989, 0.5, 0.5]], "relaxed_in": "r²SCAN", "starting_structure": "a calculated one from the Materials Project"}, "notes_on_the_results": {"notes": ["Thermal expansion, quasi-harmonic to first order, in the DFT code with PBEsol, after relaxing the crystal again in that method, to 9.67 Å³ per atom. The expansion isn't settled, since some of its modes have next to no frequency."]}, "run_times": {"this_calculation": ["PBEsol single point, 17 runs: from 1 s (7 atoms, 128 k-points) to 14 s (14 atoms, 648 k-points) on 4 vCPUs, summing to 74 s.", "PBEsol single point, 16 runs (28 atoms, 96 k-points): 4 to 18 s each on 16 vCPUs, summing to 2.4 min.", "PBEsol relaxation (7 atoms, 9×9×9 k-mesh, 5 steps): 3 s on 4 vCPUs (AMD EPYC).", "The learned potential PET-OMAD, relaxation, and quasi-harmonic phonons in supercells (7-atom unit cell): 80 s on 4 vCPUs (AMD EPYC).", "The learned potential PET-MAD, relaxation, and quasi-harmonic phonons in supercells (7-atom unit cell): 93 s on 4 vCPUs (AMD EPYC).", "The learned potential PET-OMat, relaxation, and quasi-harmonic phonons in supercells (7-atom unit cell): 83 s on 4 vCPUs (AMD EPYC).", "The learned potential PET-MAD, search for soft phonons and shears in small supercells, with nothing relaxed (7-atom unit cell, 7 irreducible q-points): 29 s on 4 vCPUs (AMD EPYC).", "The learned potential PET-OMat, search for soft phonons and shears in small supercells, with nothing relaxed (7-atom unit cell, 7 irreducible q-points): 26 s on 4 vCPUs (AMD EPYC).", "Together these used 64 vCPU-minutes."]}}